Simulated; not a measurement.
{"formula": "CoCu2Al8", "space_group": "C2/m", "property": "relaxed structure and formation energy", "method": {"name": "r²SCAN", "program": "dft", "known_error": "On alloys and other crystals with few anions or none in our tests, it missed measured formation enthalpies by 0.05 eV per atom and volumes by 1.5% on average. Its competing phases and elements may have used any of our builds. Put on one zero, their energies agreed within 0.13 meV per atom in nine of ten, but about one magnetic run in fifty ended in another state."}, "notes": ["A learned potential took the relaxation's first steps, and DFT finished it. No distortion of lower symmetry was looked for, except any that an order of spins or orbitals brings, so the crystal may be unstable against one.", "The hull is built from a list of measured and predicted phases of these elements, in the same method. Most of those were relaxed by a learned potential and then loosely by DFT, which in a few left the potential's cell as it was.", "In our tests the cohesive energies of 22 transition metals missed by 0.4 eV per atom on average, and a compound carries its elements' errors in proportion.", "The states at the Fermi level are averaged over about 0.1 eV.", "A label such as Al1 counts that element's sites, in the structure's order.", "The formation energy is relative to ferromagnetic fcc Co (lower in r²SCAN than its usual form), fcc Cu and fcc Al.", "Our list of phases has no other structure of this formula, so none was compared.", "r²SCAN puts the magnetic metals Cr, Fe and Co too low in energy beside many of their compounds, so one that has been made can seem unstable, most of all where that element is among its competing phases. In our tests, the formation energies of CoSb, Co₂P, Zr₂Co, HfCo₂, FeGe, FeSi and Cr₃Si lay about 0.1 to 0.2 eV per atom above measured ones, but those of Pt's alloys with Cr or Fe (CrPt₃, FePt, FePt₃ and Fe₃Pt) lay about as far below."], "structure": {"cell": {"a": 16.434, "b": 4.081, "c": 5.052, "beta": 106.75}, "sites": [["Co", "2a", 0, 0, 0], ["Cu", "4i", 0.3187, 0, 0.2583], ["Al", "4i", 0.0862, 0, 0.4629], ["Al", "4i", 0.1472, 0, 1.014], ["Al", "4i", 0.2646, 0, 0.6845], ["Al", "4i", 0.4692, 0, 0.2128]], "relaxed_in": "r²SCAN", "before_relaxation": {"source": "a calculated one from the Alexandria database", "space_group": "C2/m", "cell": {"a": 16.48, "b": 4.1, "c": 5.172, "beta": 107.27}, "sites": [["Co", "2a", 0, 0, 0], ["Cu", "4i", 0.3189, 0, 0.267], ["Al", "4i", 0.0914, 0, 0.449], ["Al", "4i", 0.1461, 0, 0.9956], ["Al", "4i", 0.2713, 0, 0.6926], ["Al", "4i", 0.4716, 0, 0.2176]]}}, "values": {"formation_energy_eV_per_atom": -0.146, "energy_above_hull_meV_per_atom": 108, "cohesive_energy_eV_per_atom": 3.9, "band_gap_eV": 0.0, "states_at_fermi_level_per_eV_per_atom": 0.24, "unenhanced_sommerfeld_coefficient_mJ_per_K2_per_mol_of_atoms": 0.56, "density_g_per_cm3": 4.11, "volume_Å3_per_atom": 14.75, "magnetic_order": "none", "dimensions_of_bonding": 3, "is_polar": false, "nearest_neighbours_Å": {"Co–Al": 2.36, "Cu–Al": 2.52}, "neighbours": {"Co": "8 Al (2 at 2.36, 2 at 2.40 and 4 at 2.43 Å) [cube]", "Cu": "10 Al at 2.52 to 2.78 Å", "Al1": "1 Co at 2.36 Å, 8 Al at 2.67 to 2.96 Å and 2 Cu at 2.71 Å", "Al2": "1 Co at 2.40 Å, 3 Cu (2 at 2.61 and 1 at 2.73 Å) and 7 Al at 2.67 to 2.89 Å", "Al3": "4 Cu (2 at 2.52, 1 at 2.55 and 1 at 2.78 Å) and 6 Al at 2.70 to 2.89 Å", "Al4": "2 Co at 2.43 Å, 1 Cu at 2.55 Å and 8 Al at 2.63 to 2.92 Å"}, "shortest_distances_of_other_pairs_Å": {"Cu–Cu": 3.56}, "lowest_mixture_of_other_formulas": [{"formula": "CuAl2", "space_group": "Fm-3m", "share_of_atoms": 0.545, "formation_energy_eV_per_atom": -0.211, "structure_is_from": "the Materials Project"}, {"formula": "Co2Al9", "space_group": "P2_1/c", "share_of_atoms": 0.333, "formation_energy_eV_per_atom": -0.283, "structure_is_from": "the Materials Project"}, {"formula": "CoAl3", "space_group": "P6_3/mmc", "share_of_atoms": 0.121, "formation_energy_eV_per_atom": -0.366, "structure_is_by_analogy": true}], "energy_above_that_mixture_meV_per_atom": 108}, "notes_on_the_results": {"notes": ["No lower state came from starting with parallel or opposed spins."]}, "run_times": {"relaxation_and_ground_state": ["The learned potential PET-OMat, first guess at the structure, which DFT may not use (11 atoms): 11 s on 4 vCPUs (AMD EPYC).", "r²SCAN single point, 5 runs (11 atoms): from 8 s (225 k-points, light settings) to 11 s (240 k-points, light settings) on 4 vCPUs (AMD EPYC), summing to 51 s.", "r²SCAN single point, 7 runs: from 5 s (11 atoms, 225 k-points, spin-polarised, light settings) to 30 s (22 atoms, 120 k-points, spin-polarised, light settings) on 16 vCPUs, summing to 1.9 min.", "r²SCAN relaxation, 2 runs (11 atoms): 10 s (243 k-points, 6 steps) and 15 s (576 k-points, 5 steps) on 16 vCPUs (AMD EPYC).", "r²SCAN single point with band energies (11 atoms, 280 k-points, bands at 465 k-points): 13 s on 16 vCPUs (AMD EPYC).", "Together these used 45 vCPU-minutes."]}}